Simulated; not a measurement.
{"formula": "YAg3Zn8", "space_group": "P3m1", "property": "plasma frequency and Fermi velocity", "method": {"name": "r²SCAN", "program": "The DFT code and BoltzTraP2 26.3.1", "known_error": "In our tests on 28 metals, its plasma frequencies missed the measured ones by 13% in the median and were mostly too high, most of all in the magnets Fe and FeSn, at 1.7 and 2.6 times the measured."}, "notes": ["BoltzTraP2 interpolated the bands from 357 irreducible k-points. The sums over the Fermi surface are at 300 K, without spin–orbit coupling. The plasma frequency is Drude's, unscreened. All electrons are taken to have one mean free path λ, which isn't calculated. Correlations that make electrons heavier are left out."], "values": {"plasma_frequency_eV": 3.91, "rms_fermi_velocity_1e5_m_per_s": 4.77, "resistivity_times_mean_free_path_1e-16_ohm_m2": 17.1, "lowest_plasma_frequency_eV": 3.67, "highest_plasma_frequency_eV": 4.35, "resistivity_times_mean_free_path_along_best_axis_1e-16_ohm_m2": 14.9, "resistivity_times_mean_free_path_along_worst_axis_1e-16_ohm_m2": 18.5}, "structure": {"cell": {"a": 5.08, "c": 8.638}, "sites": [["Y", "1a", 0, 0, 0], ["Ag", "1a", 0, 0, 0.3697], ["Ag", "1b", "1/3", "2/3", 0.4991], ["Ag", "1b", "1/3", "2/3", 0.8543], ["Zn", "1c", "2/3", "1/3", 0.4443], ["Zn", "1c", "2/3", "1/3", 0.9371], ["Zn", "3d", 0.498, 0.502, 0.203], ["Zn", "3d", 0.8361, 0.1639, 0.6832]], "relaxed_in": "r²SCAN", "starting_structure": "a calculated one from the Alexandria database"}, "ground_state": {"method": "r²SCAN", "program": "dft", "energy_above_hull_meV_per_atom": 82, "magnetic_order": "none"}, "notes_on_the_results": {"notes": ["The plasma frequency is 3.67 eV in the ab plane and 4.35 along c, with a root mean square of 3.91. On their own k-mesh, these sums have 0.41 states per eV and atom at the Fermi level.", "The resistivity times λ is 18.5 × 10⁻¹⁶ Ω m² in the ab plane and 14.9 along c, with a harmonic mean of 17.1."]}, "run_times": {"this_property": ["r²SCAN single point with band energies (12 atoms, 288 k-points, bands at 54 k-points): 27 s on 4 vCPUs (AMD EPYC).", "r²SCAN single point with band energies, 4 runs (12 atoms, 288 k-points): from 21 s (bands at 357 k-points) to 32 s (bands at 320 k-points) on 16 vCPUs, summing to 1.8 min.", "BoltzTraP2, band interpolation and Boltzmann transport, 3 runs (12 atoms, 4 bands): from 5 s (54 irreducible k-points) to 6 s (357 irreducible k-points) on 4 vCPUs, summing to 17 s.", "Together these used 31 vCPU-minutes."]}}